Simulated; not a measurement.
{"formula": "Al5S8", "space_group": "F-43m", "property": "orbital make-up of the electronic states", "method": {"name": "r²SCAN, with Löwdin's projections of the states", "program": "our DFT code", "known_error": "In our tests on 61 crystals, our DFT code and VASP agreed within 0.05 eV on a centre and 1 point on a share nine times in ten, but another choice of orbitals often changes a share by 10 to 60% of itself, and typically moves a centre by 0.1 eV, or by 0.3 for an early metal's d and 0.7 for a metal's p."}, "notes": ["Our DFT code projects the states on free atoms' orbitals, made orthogonal by Löwdin's method, and our own script averages over energy, so counts and shares are approximate.", "A shell's centre is the mean energy of the middle 80% of its filled states, over all its element's atoms, and its marks are the means around their 10% and 90% points. Its count includes its share of the bonds, so a formally empty shell has one too.", "Energies are from the Fermi level, and states are counted down to −17 eV. A shell may have gaps between its marks, so its centre is a mean and needn't be a level. Weight in a distant band can pull a mark far out, and the centre too.", "Densities of states are of both spins, and are converged to about 5%, except beside narrow peaks and in dips. Those at the Fermi level are averaged over about 0.1 eV, so beside a steep edge they take in its tail.", "The rest of the states lies in shells that aren't named, such as most elements' outer s, or in no orbital, as between the atoms."], "caution": "The crystal's structure or ground state is in some doubt; see the notes after the results.", "structure": {"cell": {"a": 9.891}, "sites": [["Al", "4a", 0, 0, 0], ["Al", "16e", 0.3827, 0.3827, 0.3827], ["S", "16e", 0.1334, 0.1334, 0.1334], ["S", "16e", 0.6205, 0.6205, 0.6205]], "relaxed_in": "r²SCAN", "starting_structure": "a calculated one from the Alexandria database"}, "values": {"filled_shells": {"Al 3p": {"electrons_per_atom": 1.7, "centre_eV": null, "lower_mark_eV": null, "upper_mark_eV": -1.7}, "S 3p": {"electrons_per_atom": 4.7, "centre_eV": -2.5, "lower_mark_eV": -5.4, "upper_mark_eV": -0.6}}, "states_at_the_fermi_level_per_eV_per_atom": 0.37, "mean_states_per_eV_per_atom_in_ranges_from_the_fermi_level": {"−1.5 to 0 eV": 0.7, "−0.3 to 0 eV": 0.47, "0 to 0.3 eV": 0.26, "0 to 1.5 eV": 0.051}, "shares_at_the_fermi_level_percent": {"S 3p": 95, "Al 3p": 2, "the rest": 3}, "states_at_the_fermi_level_per_eV_per_atom_of_its_element": {"Al 3p": 0.021, "S 3p": 0.58}}, "ground_state": {"method": "r²SCAN", "program": "our DFT code", "energy_above_hull_meV_per_atom": 75, "magnetic_order": "ferromagnetic"}, "notes_on_the_results": {"notes": ["Part of Al 3p lies far down, among the s bands, which pull its lower mark down to −13.2 eV, and can pull its centre too, which comes out at −6.61 eV, so neither is given as a value.", "Within 1.5 eV of the Fermi level the density of states, per eV and atom and averaged over about 0.1 eV, is highest (0.96) at −0.75 eV. It stays above half of that from −2.18 to −0.43 eV, which reaches beyond those 1.5 eV. Within 1.5 eV of the Fermi level it is lowest (0.000) at +1.45 eV.", "The remaining notes are on the crystal's structure and ground state.", "DFT often gives a metal weak moments that the real one lacks, so this one's may not be real."]}, "run_times": {"this_property": ["Our DFT code, r²SCAN single point with density of states (13 atoms, 6×6×6 k-mesh, 12×12×12 k-mesh for the density of states, spin-polarised): 30 s on 16 vCPUs (AMD EPYC)."]}}